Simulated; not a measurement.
{"formula": "Fe11Co5", "space_group": "P4/mmm", "property": "orbital make-up of the electronic states", "method": {"name": "r²SCAN, with Löwdin's projections of the states", "program": "our DFT code", "known_error": "In our tests on 61 crystals, our DFT code and VASP agreed within 0.05 eV on a centre and 1 point on a share nine times in ten, but another choice of orbitals often changes a share by 10 to 60% of itself, and typically moves a centre by 0.1 eV, or by 0.3 for an early metal's d and 0.7 for a metal's p."}, "notes": ["Our DFT code projects the states on free atoms' orbitals, made orthogonal by Löwdin's method, and our own script averages over energy, so counts and shares are approximate.", "A shell's centre is the mean energy of the middle 80% of its filled states, over all its element's atoms, and its marks are the means around their 10% and 90% points. Its count includes its share of the bonds, so a formally empty shell has one too.", "Energies are from the Fermi level, and states are counted down to −12 eV. A shell may have gaps between its marks, so its centre is a mean and needn't be a level. Weight in a distant band can pull a mark far out, and the centre too.", "Densities of states are of both spins, and are converged to about 5%, except beside narrow peaks and in dips. Those at the Fermi level are averaged over about 0.1 eV, so beside a steep edge they take in its tail.", "The rest of the states lies in shells that aren't named, such as most elements' outer s, or in no orbital, as between the atoms. Most metals' empty p shells aren't projected on, so their neighbours' counts and shares take in part of that weight.", "The remaining notes are on the crystal's structure and ground state.", "r²SCAN puts the magnetic metals Cr, Fe and Co too low in energy beside many of their compounds, so one that has been made can seem unstable, most of all where that element is among its competing phases.", "r²SCAN can give a metal moments that are too large, or that the real one lacks, and can choose the wrong order."], "structure": {"cell": {"a": 5.686, "c": 5.662}, "sites": [["Fe", "1a", 0, 0, 0], ["Fe", "1b", 0, 0, 0.5], ["Fe", "1c", 0.5, 0.5, 0], ["Fe", "8r", 0.2513, 0.2513, 0.2507], ["Co", "1d", 0.5, 0.5, 0.5], ["Co", "2e", 0, 0.5, 0.5], ["Co", "2f", 0, 0.5, 0]], "relaxed_in": "r²SCAN", "starting_structure": "a calculated one from the Open Quantum Materials Database"}, "values": {"filled_shells": {"Fe 3d": {"electrons_per_atom": 6.7, "centre_eV": -2.72, "lower_mark_eV": -4.8, "upper_mark_eV": -1.0}, "Co 3d": {"electrons_per_atom": 7.8, "centre_eV": -2.65, "lower_mark_eV": -4.7, "upper_mark_eV": -1.2}}, "states_at_the_fermi_level_per_eV_per_atom": 0.39, "mean_states_per_eV_per_atom_in_ranges_from_the_fermi_level": {"−1.5 to 0 eV": 1.03, "−0.3 to 0 eV": 0.34, "0 to 0.3 eV": 0.34, "0 to 1.5 eV": 0.64}, "shares_at_the_fermi_level_percent": {"Fe 3d": 57, "Co 3d": 23, "the rest": 20}, "states_at_the_fermi_level_per_eV_per_atom_of_its_element": {"Fe 3d": 0.33, "Co 3d": 0.3}}, "ground_state": {"method": "r²SCAN", "program": "our DFT code", "energy_above_hull_meV_per_atom": 4, "magnetic_order": "ferromagnetic"}, "notes_on_the_results": {"notes": ["Within 1.5 eV of the Fermi level the density of states, per eV and atom and averaged over about 0.1 eV, is highest (2.05) at the lower end of that range. Within 1.5 eV of the Fermi level it is lowest (0.22) at +0.35 eV."]}, "run_times": {"this_property": ["Our DFT code, r²SCAN single point with density of states (16 atoms, 252 k-points, 12×12×12 k-mesh for the density of states, spin-polarised): 75 s on 16 vCPUs (AMD EPYC)."]}}